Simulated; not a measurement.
{"formula": "Ac2CrTeO8", "space_group": "P-1", "property": "relaxed structure and formation energy", "method": {"name": "r²SCAN", "program": "dft", "known_error": "On oxides and halides in our tests, it missed measured formation enthalpies by 0.07 eV per atom and volumes by 1% on average."}, "notes": ["A learned potential took the relaxation's first steps, and DFT finished it. No distortion of lower symmetry was looked for, except any that an order of spins or orbitals brings, so the crystal may be unstable against one.", "The values with spin–orbit coupling rest on a further run, with no atom moved and the spins started along c. All the others leave it out.", "The hull is built from a list of measured and predicted phases of these elements, in the same method. Most of those were relaxed by a learned potential and then loosely by DFT, which in a few left the potential's cell as it was.", "In our tests the cohesive energies of 22 transition metals missed by 0.4 eV per atom on average, and a compound carries its elements' errors in proportion.", "A label such as O1 counts that element's sites, in the structure's order.", "Our list of phases has no other structure of this formula, so none was compared.", "Actinium has no stable isotope, so this crystal is radioactive.", "Its gap is called direct or indirect in the zone of the magnetic cell, which is twice as large as the crystal's primitive cell and folds its bands.", "r²SCAN can choose the wrong magnetic order, or give one to a crystal that really has none."], "caution": "Some of these results are doubtful; see the notes after them.", "values": {"formation_energy_eV_per_atom": -2.5, "energy_above_hull_meV_per_atom": 129, "cohesive_energy_eV_per_atom": 5.46, "band_gap_eV": 0.65, "gap_is_direct": true, "least_direct_gap_eV": 0.65, "density_g_per_cm3": 7.07, "volume_Å3_per_atom": 14.92, "magnetic_order": "antiferromagnetic", "kind_of_order_is_decided_in_this_method": true, "net_moment_μB_per_formula_unit": 0.0, "formation_energy_with_spin_orbit_eV_per_atom": -2.492, "band_gap_with_spin_orbit_eV": 0.64, "dimensions_of_bonding": 3, "is_polar": false, "nearest_neighbours_Å": {"Cr–O": 1.85, "Te–O": 1.9, "Ac–O": 2.45}, "neighbours": {"Cr": "6 O (2 at 1.85, 2 at 1.95 and 2 at 2.01 Å) [CrO₆ octahedron, angles 81 to 99°]", "Ac": "8 O (7 at 2.45 to 2.71 and 1 at 3.04 Å)", "Te": "6 O (2 at 1.90, 2 at 1.94 and 2 at 1.99 Å) [TeO₆ octahedron, angles 82 to 98°]", "O1": "1 Te at 1.94 Å, 1 Cr at 1.95 Å (Te–O–Cr 100°) and 1 Ac at 2.58 Å", "O2": "1 Cr at 1.85 Å and 3 Ac (1 at 2.48, 1 at 2.57 and 1 at 3.04 Å)", "O3": "1 Te at 1.99 Å, 1 Cr at 2.01 Å (Te–O–Cr 97°) and 2 Ac at 2.68 and 2.71 Å", "O4": "1 Te at 1.90 Å and 2 Ac at 2.45 and 2.55 Å"}, "shortest_distances_of_other_pairs_Å": {"Cr–Ac": 3.31, "Ac–Ac": 3.94}, "lowest_mixture_of_other_formulas": [{"formula": "Ac2TeO6", "space_group": "P2_12_12_1", "share_of_atoms": 0.375, "formation_energy_eV_per_atom": -2.735, "structure_is_by_analogy": true}, {"formula": "AcCrTeO6", "space_group": "P-31c", "share_of_atoms": 0.375, "formation_energy_eV_per_atom": -2.363, "structure_is_by_analogy": true}, {"formula": "AcCrO4", "space_group": "P2_1/c", "share_of_atoms": 0.25, "formation_energy_eV_per_atom": -2.87, "structure_is_by_analogy": true}], "energy_above_that_mixture_meV_per_atom": 129}, "structure": {"cell": {"a": 5.341, "b": 5.974, "c": 6.273, "alpha": 77.32, "beta": 68.25, "gamma": 76.88}, "sites": [["Cr", "1a", 0, 0, 0], ["Ac", "2i", 0.3673, 0.819, 0.3481], ["Te", "1c", 0, 0.5, 0], ["O", "2i", 0.2084, 0.6933, 0.0578], ["O", "2i", 0.2022, 0.0308, 0.686], ["O", "2i", 0.2227, 0.1932, 0.0598], ["O", "2i", 0.2374, 0.518, 0.6868]], "relaxed_in": "r²SCAN", "before_relaxation": {"source": "a calculated one from the Alexandria database", "space_group": "P-1", "cell": {"a": 5.419, "b": 6.051, "c": 6.285, "alpha": 77.29, "beta": 68.28, "gamma": 76.79}, "sites": [["Cr", "1a", 0, 0, 0], ["Ac", "2i", 0.3714, 0.8185, 0.3488], ["Te", "1c", 0, 0.5, 0], ["O", "2i", 0.205, 0.6913, 0.0648], ["O", "2i", 0.2107, 0.0284, 0.6825], ["O", "2i", 0.2218, 0.1922, 0.0629], ["O", "2i", 0.2427, 0.5178, 0.6851]]}}, "notes_on_the_results": {"notes": ["Through its 6 O, Cr shares faces with 2 Ac, edges with 2 Ac and 2 Te, and corners with 2 Ac. Through its 8 O, Ac shares a face with 1 Cr, edges with 1 Cr, 4 Ac and 1 Te, and corners with 1 Cr, 2 Ac and 3 Te. Through its 6 O, Te shares edges with 2 Cr and 2 Ac, and corners with 6 Ac.", "The formation energy is relative to antiferromagnetic bcc Cr, fcc Ac, trigonal Te and O₂ molecules.", "Without a U, the gap in r²SCAN of a compound with moments on an open d shell can be several times too narrow."]}, "run_times": {"relaxation_and_ground_state": ["The learned potential PET-OMat, first guess at the structure, which DFT may not use (12 atoms): 15 s on 4 vCPUs (AMD EPYC).", "r²SCAN single point, 2 runs (12 atoms): 20 s (80 k-points, light settings) and 79 s (60 k-points, spin-polarised) on 4 vCPUs (Intel Xeon).", "r²SCAN single point, 16 runs: from 13 s (24 atoms, 40 k-points, spin-polarised, light settings) to 84 s (12 atoms, 252 k-points, spin-polarised) on 16 vCPUs, summing to 8.7 min.", "r²SCAN relaxation, 2 runs (12 atoms, 120 k-points): 2.0 min (12 steps) and 4.1 min (spin-polarised, 10 steps) on 16 vCPUs (Intel Xeon).", "r²SCAN single point with band energies, 3 runs (24 atoms, spin-polarised): from 64 s (32 k-points, bands at 14 k-points) to 2.1 min (126 k-points, bands at 193 k-points) on 16 vCPUs (Intel Xeon), summing to 4.7 min.", "r²SCAN+SOC single point with band energies (24 atoms, 32 k-points, bands at 14 k-points): 7.5 min on 16 vCPUs (Intel Xeon).", "Together these used 7.3 vCPU-hours."]}}